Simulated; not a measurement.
{"formula": "LaPd2P2", "space_group": "I4/mmm", "property": "plasma frequency and Fermi velocity", "method": {"name": "r²SCAN", "program": "The DFT code and BoltzTraP2 26.3.1", "known_error": "In our tests on 28 metals, its plasma frequencies missed the measured ones by 13% in the median and were mostly too high, most of all in the magnets Fe and FeSn, at 1.7 and 2.6 times the measured."}, "notes": ["BoltzTraP2 interpolated the bands from 210 irreducible k-points. The sums over the Fermi surface are at 300 K, without spin–orbit coupling. The plasma frequency is Drude's, unscreened. All electrons are taken to have one mean free path λ, which isn't calculated. Correlations that make electrons heavier are left out."], "caution": "The crystal's structure or ground state is in some doubt; see the notes after the results.", "structure": {"cell": {"a": 4.215, "c": 9.926}, "sites": [["La", "2a", 0, 0, 0], ["Pd", "4d", 0, 0.5, 0.25], ["P", "4e", 0, 0, 0.3865]], "relaxed_in": "r²SCAN", "starting_structure": "a calculated one from the Materials Project"}, "values": {"plasma_frequency_eV": 4.29, "rms_fermi_velocity_1e5_m_per_s": 6.57, "resistivity_times_mean_free_path_1e-16_ohm_m2": 18.0, "lowest_plasma_frequency_eV": 4.07, "highest_plasma_frequency_eV": 4.68, "resistivity_times_mean_free_path_along_best_axis_1e-16_ohm_m2": 15.8, "resistivity_times_mean_free_path_along_worst_axis_1e-16_ohm_m2": 19.3}, "ground_state": {"method": "r²SCAN", "program": "dft", "energy_above_hull_meV_per_atom": 17, "magnetic_order": "none"}, "notes_on_the_results": {"notes": ["The plasma frequency is 4.07 eV in the ab plane and 4.68 along c, with a root mean square of 4.29. On their own k-mesh, these sums have 0.29 states per eV and atom at the Fermi level.", "The resistivity times λ is 19.3 × 10⁻¹⁶ Ω m² in the ab plane and 15.8 along c, with a harmonic mean of 18.0.", "The remaining notes are on the crystal's structure and ground state.", "Learned potentials relaxed some other structures of this formula and put them higher, and DFT didn't calculate them, so one may still be lower."]}, "run_times": {"this_property": ["r²SCAN single point with band energies, 3 runs (5 atoms, 512 k-points): from 9 s (bands at 89 k-points) to 17 s (bands at 320 k-points) on 4 vCPUs (AMD EPYC), summing to 37 s.", "BoltzTraP2, band interpolation and Boltzmann transport, 2 runs (5 atoms, 3 bands): 4 s (89 irreducible k-points) and 4 s (210 irreducible k-points) on 4 vCPUs (AMD EPYC).", "Together these used 3.0 vCPU-minutes."]}}